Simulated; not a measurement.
{"series": "On CuBr(110), one Cu atom takes 1 of an anionic ligand in exchange for the surface's halide", "what_changes": "the ligand", "about": "These values are gathered from the members' own records, and the series may have further members that aren't given here. A pair of members is compared in the methods that have both. The methods disagree on it if two put it in opposite orders, each by more than any stated margin, and it's otherwise too close to tell if one is within that margin. Signs are counted likewise. A percentage is null where the mean size is within the margin. Agreement between methods doesn't show that they're right.", "quantities": [{"quantity": "the energy to take up the last ligand from its acid, in eV"}, {"quantity": "the energy for the atom to leave with its ligands, in eV"}, {"quantity": "the energy of the whole removal from this site, in eV"}, {"quantity": "the energy of the whole removal from the bulk crystal, in eV", "methods_and_checks": ["A model of a step in thermal atomic layer etching. Materials and reagents are varied systematically, so this pair needn't be a known or workable etch. Each value is the energy of its equation's right side less the left, so a large positive one is a very unfavourable step. What isn't in square brackets is a gas. Each gas is the one written molecule, though some would condense or form dimers, as those of Al and Ga do strongly. Plane-wave PAW DFT, with no zero-point terms. Learned potentials proposed the structures, r²SCAN+rVV10 converged them, and any other method is a single point on those. RPBE has no dispersion term, so can put a state that dispersion binds, as it does a large adsorbed molecule, far too high. This sort missed our check against the temperatures at which chlorosilanes and TiCl₄ begin to etch fluoride powders, which tests only an order. Over 17 cases, the energy of an atom's whole removal from one flat face in r²SCAN+rVV10 put 28 of 38 like pairs (74%) in the measured order, where the mark was 75% and chance gives 50%. Those cases rest on seven slabs, and no other ligand or sort of surface was tested. With two or more ligands on the atom, one search alone can miss a far lower form. "], "agreement": {"margin": 0.03, "all methods but RPBE": {"on_each_pair's_order": {"agree": 2, "disagree": 1}}, "all methods": {"on_each_pair's_order": {"agree": 2, "disagree": 1}}, "HSE06-D3(BJ) against r²SCAN+rVV10": {"on_each_pair's_order": {"agree": 2, "disagree": 1}, "mean_difference": 0.187, "mean_absolute_difference_as_percent_of_the_mean_size": 6.6}, "rev-vdW-DF2 against r²SCAN+rVV10": {"on_each_pair's_order": {"agree": 3, "disagree": 0}, "mean_difference": -0.377, "mean_absolute_difference_as_percent_of_the_mean_size": 13.3}, "ωB97M-V against r²SCAN+rVV10": {"on_each_pair's_order": {"agree": 2, "disagree": 1}, "mean_difference": -0.133, "mean_absolute_difference_as_percent_of_the_mean_size": 4.7}, "RPBE against r²SCAN+rVV10": {"on_each_pair's_order": {"agree": 2, "disagree": 1}, "mean_difference": -1.09, "mean_absolute_difference_as_percent_of_the_mean_size": 38.6}}}]}